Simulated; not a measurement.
{"film": "amorphous Ga–Zn oxide (Ga:Zn = 1:1)", "defect": "one N in place of an O", "series": "N atoms in place of O in amorphous Ga–Zn oxide (Ga:Zn = 1:1), from site to site", "method": "Plane-wave PAW DFT in our DFT code, at the one k-point (¼, ¼, ¼) and at the film's own fixed lattice. r²SCAN found the structures, with the middle of a smooth cutoff at 330 eV in the searches and then at 540 eV. HSE06, DD-PBE0 and HISS are single points at those structures, at 510 eV. DD-PBE0 has 1/ε∞ = 0.306 of exact exchange, by the film's calculated ε∞, and HISS is a double range-separated hybrid. An even number of electrons was relaxed without spin, and then tested for a lower magnetic state in r²SCAN, but not in the hybrids. \"HSE06, relaxed\" is no single point, but has each structure converged again in HSE06. At each charge DFT relaxed starting structures about the site. Where a first round of those gave a form of the wanted sort, with an even number of electrons, a learned potential proposed more. The lowest form of that sort was taken, which needn't be the lowest in the cell. Where hops were searched, it then settled, step by step, into any lower minimum that it reaches with its charge kept, either over less than 0.2 eV or, if that minimum is no hop away, by a way no higher than its lowest hop. The film wasn't annealed about it. At −1 it's the ion N³⁻ at the chosen O's site, or within 2.5 Å of it. At 0 that N has one hole, and at +1 it's bonded to a neighbouring O, wherever the two then lie. A lone N with two holes, or one that is bonded to several O, wasn't searched. A single hole counts as trapped if two atoms have at least 0.45 of its spin in r²SCAN, by Hirshfeld's moments. r²SCAN tends to spread a hole, and to distort the film too little about it. It may find none where a hybrid would, and the hybrids' single points may bind one too weakly. That, or a missed form, would make the correlation energy U too low. A formation energy has the Fermi level at the same method's conduction edge, counts N from ½N₂ and O from ½O₂ at rest, and has Kumagai and Oba's correction for a charge's images. A level (q/q′) is the Fermi level at which those charges' lowest forms tie. Unless they say otherwise, levels are counted from the same method's conduction edge in the perfect cell, with its atoms at rest, so a positive one is in the band. The valence edge is that cell's highest filled level, and a level under it means that the holes would rather be in the band. Two charges' forms may lie at different places, and what is calculated from both then includes the energy of that move. The edges are from a 2×2×2 mesh through Γ. Electrons that spread over more than a quarter of the atoms are the band's, and give no value. Atoms' charges and spins, lengths and harmonic wavenumbers are r²SCAN's, the last with all but the defect's own atoms held. A free energy adds the ideal gases, those atoms' modes and an O₂'s spin states, less the chosen O's three modes for each O of the film that those atoms include or replace, and no other change in the film's vibrations or edges. To see whether the glass itself had relaxed, each of r²SCAN's forms was undone and relaxed, which can miss a gain. A form one hop away wasn't, and may include one. It's the end of a hop that was recorded, and others may end lower. In, Ga and Zn count as bonded to O, F or N within 2.65, 2.35 and 2.5 Å, and to Cl within 0.35 more. Two anions are bonded within 2.1 Å, or 2.3 with Cl. A metal's count of O leaves out an added O₂. Its bond to O is broken or made if it passes that length by 0.15 Å on both sides. Coordinates are in Å from the middle of the defect's anions, or from the O that has most of a lone hole, as are a form's distances to the chosen site and to other forms. The film's change leaves out any atom that is added or taken out, with its bonds.", "film's_making": "The film is modelled by 8 cubic, periodic and stoichiometric cells of 162 atoms, with no surface and no hydrogen of their own. A learned potential cooled each from a melt, at 10 K/ps from 1,900 to 700 K, at no pressure. r²SCAN relaxed the cells to zero pressure, though a cube keeps a shear stress of about 1 GPa, and aged them: it put a vacancy (neutral, and +2) or a proton at each O, or a hydride beside each metal atom, relaxed, undid that and relaxed again, and kept any form that was over 0.04 eV lower with no O–O or metal–metal bond. A wider search can still find lower ones. A sputtered or ALD film isn't made so, and its structure may differ.", "known_errors": "At 30 sites of ten such defects in three compositions, r²SCAN's search was repeated with up to twice the starts and other random shakes. Of their 55 forms, 51 kept their energy within 0.05 eV. The other four differed by 0.3 to 0.5 eV (20 to 35% of r²SCAN's mean gap), two each way, so a search can miss a lower form. In cells four times as large, relaxed again in r²SCAN at the lower cutoff and with no new search, 55 formation energies moved by 0.13 eV, and 39 levels by 0.12 (root mean squares; both about 9% of that gap). Those of charged added O, of two holes and of two trapped electrons moved by up to 0.5. At the same structures, 16 r²SCAN levels differed in VASP by 0.04 eV, and 47 formation energies by 0.08 (root mean squares; 3 and 6% of that gap). From each method's conduction edge, 27 two-electron levels of added O, and of N, F or Cl in an O's place, lay on average 0.60 eV higher in r²SCAN than in the RPA with G₀W₀'s edge, and 0.42 higher in HSE06 (20 and 14% of G₀W₀'s gap). DD-PBE0's and HISS's differed from the RPA's by 2 and 4% of it (root mean squares).", "lab_check": "No energy or level of this defect in an amorphous film was compared with a measurement, so those and their trends with composition are unchecked. In crystals, the enthalpies of making Zn₃N₂, GaN and InN from their metals' oxides and N₂, with O₂ given off, were compared with measured ones, at 298 K and with r²SCAN's harmonic modes. HSE06's were 8% too low (0.39 eV for each N; a root mean square), which misses our bar of 0.2 eV, DD-PBE0's 8%, r²SCAN's 6% and HISS's 3%. HSE06's changes between metals were off by 22% of the measured changes, within our bar of 50%. In crystalline ZnO, the (0/−1) level's depth under the conduction edge was compared with a measured optical threshold. HSE06's was 45% too shallow (0.95 eV), which misses our bar of 0.3 eV, r²SCAN's 72%, DD-PBE0's 30% and HISS's 27%, though a threshold can overstate a level's depth. There HSE06 puts most of the neutral form's hole on N, as is observed. The level's change between oxides is unchecked. HSE06's gap of amorphous InGaZnO₄ is 21% under measured ones, and DD-PBE0's and HISS's are 8 to 9% over.", "cell": {"atoms": "Ga36 Zn36 O90", "side_Å": 12.53, "film's_density_g/cm³": 5.17}, "site": "cell 2, site 102 (Ga3), an O that was chosen at random, apart from its cell's others", "that_O_in_the_perfect_film": {"its_metals_(and_how_many_O_each_has)": "Ga at 1.85 Å (4 O), Ga at 1.86 Å (4 O), Ga at 1.87 Å (4 O)", "Bader_charge_e": -1.34, "electron's_potential_energy_over_the_mean_at_O_eV": -0.48, "atoms_within_3.5_Å_of_it_xyz": "O 0.00 0.00 0.00; Ga 0.67 1.18 -1.24; Ga 1.11 -1.48 -0.22; Ga -0.94 0.67 1.47; O 0.71 -0.04 -2.63; O 0.88 -2.24 1.39; O 0.00 2.23 1.80; O -0.71 2.39 -1.42; O -2.51 1.24 0.70; O 2.09 2.03 -0.57; O 0.35 -2.54 -1.53; O -0.90 -0.60 2.80; O 2.17 0.07 2.23; O 2.89 -1.08 -0.52; Zn 2.12 1.88 1.36; O -1.82 -2.65 0.39; Zn -2.62 1.50 -1.22; Ga 0.94 -1.21 2.96; Ga -0.46 -1.62 -3.06"}, "cell's_gap_eV": {"r²SCAN": 1.89, "HSE06": 3.14, "DD-PBE0": 4.41, "HISS": 4.07, "HSE06, relaxed": 3.17}, "calculated_static_permittivity_in_the_correction": 10.8, "charges": [{"charge": "+1", "starting_structures": "42, of which 2 shared their charge with a band, or had no bond to hold it", "it_is": "N bonded to an O", "bonds": ["O–N at 1.515 Å"], "its_anions": [{"atom": "O", "its_metals_(and_how_many_O_each_has)": "Zn at 1.99 Å (4 O), Ga at 2.12 Å (5 O)", "Bader_charge_e": -0.89}, {"atom": "N", "its_metals_(and_how_many_O_each_has)": "Ga at 1.91 Å (3 O), Ga at 1.94 Å (3 O), Ga at 1.94 Å (3 O)", "Bader_charge_e": -0.99}], "from_the_chosen_site_Å": 1.36, "film's_change": {"furthest_move": "O by 1.03 Å", "move_over_0.5_Å": "5 O and 1 Zn", "bonds_broken": "4 Zn–O", "bonds_made": "3 Zn–O"}, "atoms_within_3.5_Å_xyz": "O 0.50 0.05 0.57; N -0.50 -0.05 -0.57; Ga 0.19 -1.71 -1.20; Ga -1.97 0.51 0.58; Zn 1.46 1.78 0.34; Ga -0.11 1.06 -2.11; Ga -0.13 -1.44 1.95; O -0.05 -2.49 0.43; O -1.31 2.16 1.05; O 1.36 1.96 -1.55; O 2.00 -1.37 -1.50; O -1.97 -0.87 1.88; Zn 3.06 -0.84 0.02; O 0.51 -0.38 3.30; O 3.11 0.86 0.99", "its_own_atoms'_wavenumbers_cm⁻¹": [818, 711, 662, 479, 336, 287], "formation_energy_eV": {"r²SCAN": 6.01, "HSE06": 6.26, "DD-PBE0": 6.88, "HISS": 6.96, "HSE06, relaxed": 6.26}, "of_which_the_images'_correction_in_r²SCAN_eV": 0.12, "to_add_for_a_free_energy_eV": {"against": "1 bar of N₂ and 0.2 bar of O₂"}}, {"charge": "0", "starting_structures": "7, of which 1 shared their charge with a band, or had no bond to hold it", "its_anions": [{"atom": "N", "its_metals_(and_how_many_O_each_has)": "Ga at 1.88 Å (3 O), Ga at 1.89 Å (3 O), Ga at 1.91 Å (3 O)", "Bader_charge_e": -1.21, "spin": 0.75}], "atoms_with_at_least_0.1_of_the_hole's_spin": [{"atom": "N", "its_metals_(and_how_many_O_each_has)": "Ga at 1.88 Å (3 O), Ga at 1.89 Å (3 O), Ga at 1.91 Å (3 O)", "Bader_charge_e": -1.21, "spin": 0.75, "is_the_defect's_own_atom": true}], "from_the_chosen_site_Å": 0.11, "film's_change": {"furthest_move": "Zn by 0.38 Å", "bonds_broken": "1 Zn–O", "bonds_made": "1 Zn–O"}, "atoms_within_3.5_Å_xyz": "N 0.00 0.00 0.00; Ga 0.59 1.17 -1.34; Ga 1.08 -1.53 -0.28; Ga -1.06 0.65 1.45; O 0.82 -2.31 1.34; O 0.62 -0.05 -2.74; O -0.10 2.22 1.75; O 2.01 2.03 -0.66; O -0.80 2.40 -1.51; O -2.60 1.23 0.63; O 2.08 0.04 2.13; O -1.01 -0.62 2.78; O 0.30 -2.56 -1.60; Zn 2.04 1.86 1.27; O 2.86 -1.14 -0.60; Ga 0.84 -1.25 2.88; O -1.88 -2.63 0.32; Zn -2.69 1.50 -1.29", "formation_energy_eV": {"r²SCAN": 4.69, "HSE06": 4.79, "DD-PBE0": 4.81, "HISS": 4.87, "HSE06, relaxed": 4.79}}, {"charge": "−1", "starting_structures": "24", "it_is": "a nitride ion", "its_anions": [{"atom": "N", "its_metals_(and_how_many_O_each_has)": "Ga at 1.81 Å (3 O), Ga at 1.83 Å (3 O), Ga at 1.83 Å (3 O)", "Bader_charge_e": -1.66}], "from_the_chosen_site_Å": 0.12, "film's_change": {"furthest_move": "Zn by 0.65 Å", "move_over_0.5_Å": "1 Zn", "bonds_broken": "1 Zn–O", "bonds_made": "1 Zn–O"}, "atoms_within_3.5_Å_xyz": "N 0.00 0.00 0.00; Ga 0.72 1.21 -1.14; Ga 1.15 -1.41 -0.15; Ga -0.84 0.64 1.49; O 0.82 0.05 -2.62; O 0.99 -2.25 1.46; O -2.42 1.34 0.80; O -0.63 2.49 -1.37; O 0.08 2.25 1.92; O 0.50 -2.55 -1.50; O -0.83 -0.58 2.91; Zn -2.46 1.49 -1.14; O 2.16 2.22 -0.54; Zn 2.15 1.88 1.41; O 2.99 -1.09 -0.43; O 2.27 0.09 2.32; O -1.72 -2.72 0.45; Ga -0.31 -1.55 -2.97; Ga 1.01 -1.20 3.01", "its_own_atoms'_wavenumbers_cm⁻¹": [858, 761, 285], "highest_filled_Kohn–Sham_level,_where_it's_over_the_valence_edge_and_lies_at_the_defect,_from_the_conduction_edge_eV": {"r²SCAN": -1.05, "HSE06": -2.0, "DD-PBE0": -3.2, "HISS": -2.82, "HSE06, relaxed": -2.02}, "formation_energy_eV": {"r²SCAN": 3.78, "HSE06": 3.52, "DD-PBE0": 3.04, "HISS": 3.33, "HSE06, relaxed": 3.5}, "of_which_the_images'_correction_in_r²SCAN_eV": 0.15, "to_add_for_a_free_energy_eV": {"against": "1 bar of N₂ and 0.2 bar of O₂", "100 °C": -0.05}}], "between_the_charges'_forms_in_r²SCAN_Å": {"+1 and 0": 1.2, "+1 and −1": 1.5, "0 and −1": 0.2}, "levels_from_the_conduction_edge_eV": {"(+1/−1)": {"r²SCAN": -1.12, "HSE06": -1.37, "DD-PBE0": -1.92, "HISS": -1.82, "HSE06, relaxed": -1.38}, "(+1/0)": {"r²SCAN": -1.32, "HSE06": -1.46, "DD-PBE0": -2.07, "HISS": -2.09, "HSE06, relaxed": -1.47}, "(0/−1)": {"r²SCAN": -0.91, "HSE06": -1.28, "DD-PBE0": -1.76, "HISS": -1.55, "HSE06, relaxed": -1.29}}, "those_levels_over_the_valence_edge_eV": {"(+1/−1)": {"r²SCAN": 0.78, "HSE06": 1.77, "DD-PBE0": 2.49, "HISS": 2.25, "HSE06, relaxed": 1.79}, "(+1/0)": {"r²SCAN": 0.57, "HSE06": 1.68, "DD-PBE0": 2.34, "HISS": 1.98, "HSE06, relaxed": 1.7}, "(0/−1)": {"r²SCAN": 0.98, "HSE06": 1.86, "DD-PBE0": 2.65, "HISS": 2.52, "HSE06, relaxed": 1.88}}, "correlation_energy_U,_the_second_electron's_level_less_the_first's_eV": {"r²SCAN": 0.41, "HSE06": 0.19, "DD-PBE0": 0.31, "HISS": 0.54, "HSE06, relaxed": 0.18}, "stablest_of_these_charges_at_the_conduction_edge,_before_any_hop": {"r²SCAN": "−1", "HSE06": "−1", "DD-PBE0": "−1", "HISS": "−1", "HSE06, relaxed": "−1"}, "those_methods_agree_on_it": true, "formation_energy_of_this_site's_bare_vacancy,_before_any_settling_elsewhere,_by_charge_eV": {"+2": {"r²SCAN": 5.16, "HSE06": 5.54, "DD-PBE0": 6.7, "HISS": 6.77, "HSE06, relaxed": 5.57}, "0": {"r²SCAN": 3.89, "HSE06": 3.71, "DD-PBE0": 3.81, "HISS": 4.07, "HSE06, relaxed": 3.7}}, "energy_of_filling_it_from_½N₂,_with_electrons_at_the_conduction_edge_eV": {"from charge 0 to −1": {"r²SCAN": -0.1, "HSE06": -0.19, "DD-PBE0": -0.76, "HISS": -0.74, "HSE06, relaxed": -0.2}, "from charge +2 to −1": {"r²SCAN": -1.38, "HSE06": -2.03, "DD-PBE0": -3.66, "HISS": -3.44, "HSE06, relaxed": -2.07}}, "note_on_the_runs": "A run of rough relaxations has up to four, with the time of all and the steps of the longest.", "run_times": ["rough r²SCAN relaxations of a search, in our DFT code, 36 runs (162 atoms): 59 to 1,985 s each on 4 vCPUs (AMD EPYC, Intel Xeon).", "relaxations with a learned potential, and not DFT, 2 runs (162 atoms): 6 s each on one shared H100.", "r²SCAN relaxation and single point, in our DFT code, 4 runs (162 atoms): 222 to 337 s each on 8 vCPUs (AMD EPYC, Intel Xeon).", "single points in HSE06, DD-PBE0, HISS, with the search for lower states, in our DFT code, 4 runs (162 atoms): 39 to 81 s each on one H100.", "HSE06 relaxation and single point, in our DFT code, 4 runs (162 atoms): 20 to 38 s each on one H100.", "r²SCAN force constants by finite differences, in our DFT code, 3 runs (162 atoms): 312 to 1,037 s each on 8 vCPUs (AMD EPYC, Intel Xeon).", "the molecule N₂ in each method, with its modes, in our DFT code (2 atoms): 127 s on 8 vCPUs (AMD EPYC).", "the molecule O₂ in each method, in our DFT code (2 atoms): 79 s on one H200.", "single points in r²SCAN, HSE06, DD-PBE0, HISS, with the search for lower states, in our DFT code (162 atoms): 104 s on one H100.", "single points in HSE06, with the search for lower states, in our DFT code (162 atoms): 36 s on one H100."]}